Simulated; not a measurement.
{"property": "binding energies and charge levels of a defect pair", "host": "bixbyite In₂O₃", "formula": "In2O3", "space_group": "Ia-3", "defect": "Mg on a site of In next to Sn on a site of In", "symbol": "Mg_In–Sn_In", "method": "The defects' values and the gaps are calculated by DFT, and not measured. The main ones are the hybrid HSE06's, with PBE0's and r²SCAN's beside them where those were obtained. The program is the DFT code (and for some runs version 0.2.0), a plane-wave PAW code, at 420 eV, with one mean-value k-point in each supercell. In every functional the cell is held at r²SCAN's lattice, and the host's sites and the distances between them are r²SCAN's. At each charge r²SCAN relaxed many starts in the small cell (sites, bonds made or broken, spins and random moves), and the best of those in the main cell. HSE06 then relaxed the best few at the charges that might be stable, with further starts where a carrier might settle on one atom. PBE0, whose gap is wider, relaxed HSE06's lowest states again. Charged cells have Kumagai and Oba's correction (Phys. Rev. B 89, 195205), by our own code, with the static permittivity. Band edges are the perfect crystal's in the same functional, a hybrid's from a coarse mesh plus r²SCAN's change to a fine one, and they aren't shifted to the measured gap. As a check of the size, r²SCAN's lowest structures were relaxed again in the large cell. There is no spin–orbit coupling, dispersion term or vibrational energy. Each run's spin is collinear and fixed. Open shells with no net spin were tried only on dangling bonds in a covalent crystal, or where some moments had turned over by themselves. Holes on separate anions were mostly tried only with parallel spins, so their net spin is undecided.", "known_error": "Against 60 measured levels of pairs, most of them in Si and none a deep one in an oxide, this method's HSE06 missed by 0.09 eV on average and by at most 0.42, so close levels or spins may be in the wrong order, and 14 of the 60 came out metastable or at or beyond a band's edge. Against 18 measured binding energies HSE06 missed by 0.21 eV on average and by at most 0.74, nearly always binding too strongly. Other functionals' values weren't checked against measurements. Levels in wide-gap oxides and nitrides are probably less sure, since they move with the share of exact exchange. The large cell moved about 95% of r²SCAN's levels and bindings by 0.09 eV or less, though it tends to move a layered host's further. Searching 61 defects again, with three times the random moves, found a lower state in HSE06 for 5 of them, by 0.2 to 0.5 eV, and at 7 of 183 stable charges.", "definitions": "The two parts are nearest neighbours of their kinds of site, and an interstitial lies beside its partner or on an atom beside it. A binding energy is the separate parts' energy less the pair's, so it's positive where they attract. At a fixed charge the parts share it in the cheapest way that their counted states allow, which may leave a hole (h⁺) or an electron (e⁻) to the crystal. At a given Fermi level each has its own stable charge, and electrons come and go at that level. A neutral defect is the lowest of its neutral state and its charged ones with their carriers given to the crystal, at the band's edge or self-trapped. Each charge has the lowest sites, shape and spin that were found for it, so a level may join states on unlike sites. Levels are thermodynamic. Stable charges, structures and unlabelled values are HSE06's. A level at or just beyond an edge is of a localised state, and may lie inside the real gap, above all where HSE06's is too narrow. Another functional's values are for the same charges, from its own valence band, and may lie outside its own gap. They're left out where no such state was obtained in it, or its lowest isn't counted. A state isn't counted if a carrier has over 30% of its weight spread on the far half of the atoms, so shallow, hydrogen-like levels are missing, and such a donor or acceptor shows as charged across the gap. Nor is one in which the host breaks down at an extreme charge, by joining its anions with more holes than the parts bring or by further atoms leaving their sites, though most that have a milder charge's shape do count, as do most pairs with v_O at +2. Such states weren't searched in full. A state's energy is its cell's less the perfect cell's, with its electrons exchanged at the valence band's top and no reservoir for its atoms. Its nearest atoms are in Å from its middle. An atom's moment is the spin in its share of the cell, which can be a neighbour's dangling bond's. A small v is a vacancy.", "notes_with_values_in_HSE06_unless_they_name_another_method": ["Some of these results are doubtful; see the notes after them."], "band_gap_eV": {"HSE06": 2.6, "PBE0": 3.3, "r2SCAN": 1.66}, "binding_energies": {"at_fixed_charge": [{"reaction": "Mg_In(0) + Sn_In(+1) → Mg_In–Sn_In(+1)", "binding_eV": {"HSE06": 0.17, "PBE0": 0.17, "r2SCAN": 0.15, "r2SCAN_in_the_large_cell": 0.15}}, {"reaction": "Mg_In(-1) + Sn_In(+1) → Mg_In–Sn_In(0)", "binding_eV": {"HSE06": 0.41, "PBE0": 0.41, "r2SCAN": 0.4, "r2SCAN_in_the_large_cell": 0.39}}], "by_fermi_level_in_HSE06": [{"fermi_level": "the host's own trapped hole's", "reaction": "Mg_In(+1) + Sn_In(+1) + e⁻ → Mg_In–Sn_In(+1)", "doubt": "Undecided, since in HSE06 it would move by -1.6 eV with the rearranged states that aren't counted.", "binding_eV": {"HSE06": -0.08}}, {"fermi_level": "mid-gap", "reaction": "Mg_In(-1) + Sn_In(+1) → Mg_In–Sn_In(0)", "binding_eV": {"HSE06": 0.41}}, {"fermi_level": "the conduction band's bottom", "reaction": "Mg_In(-1) + Sn_In(+1) → Mg_In–Sn_In(0)", "binding_eV": {"HSE06": 0.41}}], "between_neutral_defects_in_HSE06": {"binding_eV": {"HSE06": 2.25}, "with_their_carriers_in_the_crystal": ["Sn_In(+1)"]}}, "stable_charges_in_HSE06": [1, 0], "charge_transition_levels": [{"transition": "(+1/0)", "above_valence_band_eV": {"HSE06": 0.52, "PBE0": 0.9, "r2SCAN": -0.02, "r2SCAN_in_the_large_cell": -0.03}, "below_conduction_band_in_HSE06_eV": 2.08}], "parts_alone": {"Mg_In": {"stable_charges_in_HSE06": [1, 0, -1], "charge_transition_levels": [{"transition": "(+1/0)", "above_valence_band_eV": {"HSE06": 0.36, "PBE0": 0.74, "r2SCAN": -0.05, "r2SCAN_in_the_large_cell": -0.04}, "below_conduction_band_in_HSE06_eV": 2.25}, {"transition": "(0/-1)", "above_valence_band_eV": {"HSE06": 0.76, "PBE0": 1.14, "r2SCAN": 0.22, "r2SCAN_in_the_large_cell": 0.22}, "below_conduction_band_in_HSE06_eV": 1.84}]}, "Sn_In": {"stable_charges_in_HSE06": [1], "charge_transition_levels": []}}, "states": [{"method": "HSE06", "charge": 1, "stable_for_fermi_levels_eV": [0.0, 0.52], "net_spin_μB": 1, "structure": "One Mg lies on a 6-fold site of In, with 6 O at 2.09 to 2.24 Å. One Sn lies on a 6-fold site of In, with 6 O at 2.06 to 2.10 Å. Those two atoms are 3.26 Å apart. Its largest moments, in μB, are 0.76 on O and 0.15 on O.", "energy_eV": {"HSE06": 3248.378}, "of_which_Kumagai_Oba_correction_eV": 0.048, "nearest_atoms": ["Mg -1.04 -0.03 1.25", "Sn 1.04 0.03 -1.25", "O -0.29 1.33 -0.37", "O 0.16 -1.33 0.04", "O -2.74 0.82 2.13", "O 2.37 0.91 0.10", "O -0.25 -0.87 -2.63", "O -2.66 -0.90 0.24", "O 2.42 -1.28 -2.15", "O 1.96 1.38 -2.57", "O -0.01 1.42 2.44", "O -0.36 -1.33 2.80"], "next_state_found": {"method": "HSE06", "higher_by_eV": {"HSE06": 0.14}, "net_spin_μB": 1, "structure": "One Mg lies on a 6-fold site of In, with 6 O at 2.06 to 2.20 Å. One Sn lies on a 6-fold site of In, with 6 O at 2.06 to 2.10 Å. Those two atoms are 3.75 Å apart. Its largest moments, in μB, are 0.79 on O and 0.10 on O."}}, {"method": "HSE06", "charge": 0, "stable_for_fermi_levels_eV": [0.52, 2.6], "net_spin_μB": 0, "structure": "One Mg lies on a 6-fold site of In, with 6 O at 2.08 to 2.32 Å. One Sn lies on a 6-fold site of In, with 6 O at 2.06 to 2.11 Å. Those two atoms are 3.37 Å apart.", "energy_eV": {"HSE06": 3248.898}, "of_which_Kumagai_Oba_correction_eV": 0, "nearest_atoms": ["Mg -1.10 -0.01 1.28", "Sn 1.10 0.01 -1.28", "O 0.23 -1.35 0.00", "O -0.24 1.32 -0.42", "O -2.60 0.96 2.34", "O -2.57 -0.96 0.14", "O 2.44 0.89 0.06", "O -0.18 -0.88 -2.67", "O 2.01 1.36 -2.60", "O 2.48 -1.30 -2.19", "O -0.31 -1.35 2.76", "O 0.14 1.40 2.39"], "next_state_found": {"method": "HSE06", "higher_by_eV": {"HSE06": 0.08}, "net_spin_μB": 0, "structure": "One Mg lies on a 6-fold site of In, with 6 O at 2.07 to 2.31 Å. One Sn lies on a 6-fold site of In, with 6 O at 2.07 to 2.14 Å. Those two atoms are 3.34 Å apart."}}], "search": {"charges_tried": [-2, -1, 0, 1, 2], "r2SCAN_relaxations_in_the_small_cell": 227, "r2SCAN_relaxations_in_the_main_cell": 12, "HSE06_relaxations": 13}, "host_crystal": {"lattice": "relaxed in r²SCAN", "primitive_cell_Å": ["5.0785 5.0785 5.0785", "5.0785 -5.0785 -5.0785", "-5.0785 5.0785 -5.0785"], "atoms_Å": ["In 0.0000 0.0000 0.0000", "In 0.0000 5.0785 0.0000", "In 0.0000 0.0000 -5.0785", "In 5.0785 0.0000 0.0000", "In -2.1945 5.0785 -2.5393", "In 7.2731 0.0000 -2.5393", "In 2.1945 0.0000 -2.5393", "In 2.8840 5.0785 -2.5393", "In 2.5393 2.8840 0.0000", "In 2.5393 2.1945 -5.0785", "In 7.6178 2.1945 0.0000", "In -2.5393 2.8840 -5.0785", "In 0.0000 2.5393 -7.2731", "In 5.0785 2.5393 2.1945", "In 5.0785 2.5393 -2.8840", "In 0.0000 2.5393 -2.1945", "O 0.9685 1.4232 -3.7361", "O 4.1100 3.6553 -1.3424", "O -0.9685 3.6553 -3.7361", "O 6.0471 1.4232 -1.3424", "O 0.9685 8.7339 -1.3424", "O 4.1100 -3.6553 -3.7361", "O -0.9685 6.5017 -1.3424", "O 6.0471 -1.4232 -3.7361", "O 1.3424 6.0471 -3.6553", "O 3.7361 -0.9685 -1.4232", "O 1.3424 4.1100 -1.4232", "O 3.7361 0.9685 -3.6553", "O 3.7361 6.0471 3.6553", "O 1.3424 -0.9685 -8.7339", "O 3.7361 4.1100 1.4232", "O 1.3424 0.9685 -6.5017", "O 1.4232 6.4210 0.9685", "O 3.6553 -1.3424 -6.0471", "O 3.6553 6.4210 -0.9685", "O 1.4232 -1.3424 -4.1100", "O 3.6553 3.7361 -4.1100", "O 1.4232 1.3424 -0.9685", "O 1.4232 3.7361 -6.0471", "O 3.6553 1.3424 0.9685"], "static_permittivity_in_r2SCAN_xx_yy_zz": [10.5, 10.5, 10.5], "supercells": {"small": {"atoms": 80, "nearest_image_Å": 10.2}, "main": {"atoms": 160, "nearest_image_Å": 14.4, "matrix": [[-1, 1, 0], [-1, -1, -2], [-1, -2, -1]], "k_point": [-0.02, 0.52, -0.25]}, "large": {"atoms": 320, "nearest_image_Å": 17.6}}}, "notes_on_the_results": {"notes_with_values_in_HSE06_unless_they_name_another_method": ["Mg_In(+1) has a state in which atoms of the host have joined or left their sites to take the further holes, which isn't counted. It would lie under the less positive charges for a Fermi level below 1.19 eV. The state that is given lies 1.26 eV above it.", "Mg_In(+2) has a state in which atoms of the host have joined or left their sites to take the further holes, which isn't counted. It would lie under the less positive charges for a Fermi level below 0.95 eV.", "In HSE06 the host traps a hole by itself, 0.11 eV from the band's edge, so a further one that a defect holds no more than 0.05 eV deeper isn't counted."]}, "run_times": ["search of many r²SCAN relaxations, four at a time, in the small cell, 8 runs (80 atoms): 448 to 2,578 s each on 16 vCPUs (AMD EPYC).", "r²SCAN relaxation, in the main cell, 13 runs: 64 to 344 s each on 8 vCPUs (AMD EPYC).", "HSE06 band edges, in the primitive cell (40 atoms): 15 s on 32 vCPUs (AMD EPYC).", "r²SCAN band edges, in the primitive cell, 2 runs (40 atoms): 7 to 12 s each on 32 vCPUs (AMD EPYC).", "HSE06 relaxation, in the main cell, 14 runs: 6 to 30 s each on one H100.", "r²SCAN relaxation, in the large cell: 54 s on 32 vCPUs (AMD EPYC).", "r²SCAN relaxation, in the large cell, 2 runs: 6 to 11 s each on one H100.", "PBE0 relaxation, in the main cell, 4 runs: 6 to 12 s each on one H100.", "PBE0 band edges, in the primitive cell (40 atoms): 12 s on 32 vCPUs (AMD EPYC)."]}